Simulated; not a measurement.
{"conductor": "NiSi (MnP type)", "space_group": "Pnma", "boundary": "(011) twin boundary", "disorientation_deg": 62, "guest": "Si in place of Ni", "series": ["The resistance that guests add to the (011) twin boundary of NiSi (MnP type)", "The resistance that Si adds to conductors' grain boundaries"], "method": "Landauer transmission at zero bias between two semi-infinite perfect crystals, from plane-wave PAW DFT in our DFT code, in r²SCAN, PBEsol and LAK (the meta-GGA of Lebeda, Aschebrock and Kümmel), all on one structure. The junction's potential comes from a slab of 140 atoms, with about 15 Å or more of each crystal, k-points that span 38 Å or more, a Gaussian smearing of 0.1 eV and no search for lower electronic states. Each crystal's potential comes from a bulk run of its own. The plane waves fade out smoothly around 480 eV in r²SCAN, 360 eV in PBEsol and 570 eV in LAK. The conductance per area, G, is averaged over the electrons' energies at 300 K, with the atoms at rest, and is summed over 1,207 inequivalent k-points in r²SCAN, which the program refined. With G₁ and G₂ the perfect crystals' ballistic conductances, the specific resistance is 1/G − (1/G₁ + 1/G₂)/2, a formula that takes the arriving electrons' directions to be randomised. 1 fΩ m² is 10⁻¹⁵ Ω m². Those sizes and methods are of the cell with 3.01 guests per nm². The clean boundary has the same cutoffs, in its own repeat.", "structure_found_by": "The clean boundary is flat, ordered and at 0 K. 854 trials on interatomic potentials, ranked by the learned potential PET-MAD, proposed its forms, at the crystal's own composition. r²SCAN relaxed the best in a periodic bicrystal, whose boundaries are about 14 Å apart, and this is the lowest that ended soundly, or the simplest that ties with it. It was then set between two perfect crystals at r²SCAN's lattice, which were held at the offset of that bicrystal's grains, and r²SCAN relaxed the 20 Å between them again, in a slab with about 7 Å or more of each. At 1.51 guests per nm², a learned potential proposed the guest's sites, r²SCAN relaxed 6 of them, and the lowest sound one was taken. Each denser cell starts from that site in a smaller repeat, with no new search, so it needn't be the lowest form at its coverage, and whether it would form wasn't calculated. Every cell was relaxed as a bicrystal with guests at one of its two boundaries, whose grains could part and slide, and then between perfect crystals as the clean one was. The guests are an ordered array, and not a random one. The dilute guest had no moment over 0.1 μB, so no cell has spin.", "tests": "On 15 ordered grain boundaries in 11 conductors, 25 Å of each crystal in the slab changed the resistance by at most 0.5%. Relaxing a region about 10 Å thicker around each of those boundaries changed its resistance by at most 2%. As a second code, SIESTA with TBtrans repeated 200 of our smaller ordered boundaries in PBEsol, on the same structures and by the same formula. Of those, 95 had a guest, and 183 were drawn at random. It gave no result on 2 more. Our DFT code's whole resistance differed from SIESTA's by a median 1.3%, and by at most 20%. In seven null tests, in which the guest was the host's own atom in a shaken supercell, the resistance came within 1.5% of the clean boundary's, and our margin for a real change is twice that. Without the refined run, what the guests add in the main method moved by a median 0.2% of the clean boundary's resistance, and by at most 3%, in 51 cells of 19 cases. A null test at copper's coherent twin was then 3.6% off, so without that run the margin is 7% at a boundary that reflects under a tenth.", "lab_check": "We found no usable measurement of what a known amount of an impurity adds to a boundary's resistance. On elemental metals' clean boundaries this method missed its lab check, as in earlier studies, since real polycrystals resisted up to several times as much.", "the_dilute_site": {"about": "In r²SCAN, PBEsol and RPBE, on r²SCAN's structures, scaled to each method's lattice, at a fixed length and at 0 K. A negative energy favours the boundary over the guest's lowest such site in the bulk. In 20 tests, twice the area moved such an energy by about 0.04 eV on average (3 to 6% of the mean size), and by 0.2 eV at most. The lab check above isn't of these energies.", "sort": "in place of Ni", "distance_from_the_boundary's_plane_A": 0.23, "segregation_energy_eV": {"r²SCAN": -0.37, "PBEsol": -0.39, "RPBE": -0.31}}, "by_coverage": [{"guests_per_nm2": 1.51, "guests'_spacing_along_their_rows_and_between_those_A": [8.3, 8.0], "doubts": ["Some of these results are doubtful; see the notes after them."], "results": {"r²SCAN": {"specific_resistance_fOhm_m2": 1.82, "conductance_per_fOhm_m2": 0.2782, "perfect_crystal's_ballistic_conductance_per_fOhm_m2": 0.563, "percent_of_channels_reflected": 50.6, "program's_estimate_of_the_k_sum's_error_in_the_conductance_percent": 0.7}, "PBEsol": {"specific_resistance_fOhm_m2": 1.79, "conductance_per_fOhm_m2": 0.2825, "perfect_crystal's_ballistic_conductance_per_fOhm_m2": 0.571, "percent_of_channels_reflected": 50.5, "program's_estimate_of_the_k_sum's_error_in_the_conductance_percent": 0.6}, "LAK": {"specific_resistance_fOhm_m2": 1.84, "conductance_per_fOhm_m2": 0.2758, "perfect_crystal's_ballistic_conductance_per_fOhm_m2": 0.56, "percent_of_channels_reflected": 50.7, "program's_estimate_of_the_k_sum's_error_in_the_conductance_percent": 0.7}}, "clean_boundary's_specific_resistance_fOhm_m2": {"r²SCAN": 1.84, "PBEsol": 1.78, "LAK": 1.89}, "added_resistance_fOhm_m2": {"r²SCAN": -0.02, "PBEsol": 0.01, "LAK": -0.05}, "added_as_percent_of_the_clean": {"r²SCAN": -1, "PBEsol": 0, "LAK": -2}, "agreement": "The change is within our margin of 3% in every method.", "in_r²SCAN": {"guest's_neighbours_within_1.25_times_its_shortest_bonds_A": {"Si": [2.43, 2.46, 2.52, 2.52, 2.53, 2.93], "Ni": [2.48, 2.55, 2.6, 2.66]}, "widening_over_the_clean_boundary_A": 0.14, "grains'_slide_from_the_start_A": 0.03, "largest_change_in_a_distance_under_3.5_A_from_the_start_A": 0.04, "guest's_Bader_charge_e": 0.11}, "notes_on_the_results": {"doubts": ["In r²SCAN and PBEsol and LAK this cell or the clean one lacks the second, refined self-consistent run, so their difference is less sure."]}}, {"guests_per_nm2": 3.01, "guests'_spacing_along_their_rows_and_between_those_A": [5.1, 6.5], "doubts": ["Some of these results are doubtful; see the notes after them."], "results": {"r²SCAN": {"specific_resistance_fOhm_m2": 2.09, "conductance_per_fOhm_m2": 0.2586, "perfect_crystal's_ballistic_conductance_per_fOhm_m2": 0.563, "percent_of_channels_reflected": 54.0, "program's_estimate_of_the_k_sum's_error_in_the_conductance_percent": 0.6}, "PBEsol": {"specific_resistance_fOhm_m2": 2.01, "conductance_per_fOhm_m2": 0.2658, "perfect_crystal's_ballistic_conductance_per_fOhm_m2": 0.57, "percent_of_channels_reflected": 53.4, "program's_estimate_of_the_k_sum's_error_in_the_conductance_percent": 0.6}, "LAK": {"specific_resistance_fOhm_m2": 2.13, "conductance_per_fOhm_m2": 0.2551, "perfect_crystal's_ballistic_conductance_per_fOhm_m2": 0.559, "percent_of_channels_reflected": 54.4, "program's_estimate_of_the_k_sum's_error_in_the_conductance_percent": 0.6}}, "clean_boundary's_specific_resistance_fOhm_m2": {"r²SCAN": 1.84, "PBEsol": 1.78, "LAK": 1.89}, "added_resistance_fOhm_m2": {"r²SCAN": 0.25, "PBEsol": 0.23, "LAK": 0.25}, "added_as_percent_of_the_clean": {"r²SCAN": 14, "PBEsol": 13, "LAK": 13}, "agreement": "All 3 methods with a value have it raise the resistance, by 13% to 14%.", "in_r²SCAN": {"guest's_neighbours_within_1.25_times_its_shortest_bonds_A": {"Si": [2.42, 2.46, 2.47, 2.54, 2.54], "Ni": [2.46, 2.57, 2.59, 2.82]}, "widening_over_the_clean_boundary_A": 0.29, "grains'_slide_from_the_start_A": 0.1, "largest_change_in_a_distance_under_3.5_A_from_the_start_A": 0.29, "guest's_Bader_charge_e": 0.09}, "notes_on_the_results": {"doubts": ["In r²SCAN and PBEsol and LAK this cell or the clean one lacks the second, refined self-consistent run, so their difference is less sure."]}}], "the_boundary": {"about": "In r²SCAN, for the clean boundary in the periodic bicrystal. A bond joins unlike atoms within 2.94 Å. An atom is disturbed if its neighbours lie, as a root mean square, over a tenth of the shortest bond from their places in either grain.", "lattice_constants_A": [5.111, 3.345, 5.569], "energy_J_m2": 0.279, "excess_volume_A3_per_A2": 0.04, "repeat's_area_A2": 33.2, "the_boundary's_plane_is": "a glide plane", "disturbed_atoms_per_nm2": 12.0, "net_bonds_missing_per_nm2": 0.0, "shortest_distances_A": {"bicrystal": {"Ni–Ni": 2.6, "Ni–Si": 2.22, "Si–Si": 2.59}, "bulk": {"Ni–Ni": 2.64, "Ni–Si": 2.26, "Si–Si": 2.65}}}, "structure_at_3.01_guests_per_nm2": {"guest's_place_among_the_atoms_between_counted_from_0": 29, "repeat_in_the_plane_A": [[5.111, 0.0, 0.0], [0.0, 6.4961, 0.0]], "lower_crystal": {"fills_the_heights_below_A": 4.326, "vectors_A": [[5.111, 0.0, 0.0], [0.0, 6.4961, 0.0], [0.0, 1.7221, 2.8673]], "atoms_A": [["Ni", -1.236, -0.568, 5.585], ["Ni", 1.241, 2.68, 5.585], ["Ni", 3.796, 2.097, 5.935], ["Ni", 1.319, -1.151, 5.935], ["Si", -0.361, 2.323, 3.848], ["Si", 0.366, 0.797, 6.716], ["Si", 2.922, -0.794, 7.671], ["Si", 2.194, 0.732, 4.804]]}, "atoms_between_A": [["Si", 2.923, 3.956, 4.806], ["Si", 2.193, 0.705, 4.806], ["Ni", 3.875, 5.903, 5.591], ["Ni", 1.242, 2.65, 5.585], ["Ni", 3.8, 2.066, 5.931], ["Ni", 1.317, 5.315, 5.924], ["Si", 0.371, 0.765, 6.727], ["Si", 4.744, 4.017, 6.716], ["Si", 2.205, 2.422, 7.667], ["Si", 2.912, 5.676, 7.671], ["Ni", 1.237, 4.373, 8.425], ["Ni", 3.873, 1.109, 8.461], ["Ni", 3.786, 3.799, 8.812], ["Ni", 1.321, 0.546, 8.828], ["Si", 0.359, 2.501, 9.552], ["Si", 4.778, 5.721, 9.603], ["Si", 2.162, 4.125, 10.532], ["Si", 2.919, 0.839, 10.56], ["Ni", 3.864, 2.806, 11.309], ["Ni", 1.24, 6.054, 11.43], ["Ni", 1.315, 2.226, 11.608], ["Ni", 3.783, 5.428, 11.658], ["Si", 4.732, 0.908, 12.404], ["Si", 0.33, 4.131, 12.487], ["Si", 2.949, 2.507, 13.389], ["Si", 2.205, 5.689, 13.481], ["Ni", 3.874, 4.401, 14.334], ["Ni", 3.818, 0.64, 14.501], ["Ni", 1.318, 3.711, 14.534], ["Si", 1.445, 1.149, 14.917], ["Si", 4.645, 2.59, 15.524], ["Si", 0.305, 5.605, 15.549], ["Si", 2.382, 4.188, 16.493], ["Si", 3.131, 0.891, 16.693], ["Ni", 1.342, 2.228, 17.246], ["Ni", 3.994, 5.441, 17.454], ["Ni", 1.415, 6.053, 17.59], ["Ni", 3.908, 2.812, 17.683], ["Si", 0.515, 4.1, 18.457], ["Si", 4.893, 0.877, 18.505], ["Si", 2.293, 2.468, 19.403], ["Si", 2.994, 5.724, 19.468], ["Ni", 3.978, 3.774, 20.185], ["Ni", 1.338, 0.534, 20.215], ["Ni", 1.418, 4.341, 20.567], ["Ni", 3.893, 1.105, 20.579], ["Si", 4.857, 5.649, 21.349], ["Si", 0.455, 2.411, 21.357], ["Si", 2.287, 0.74, 22.311], ["Si", 3.025, 3.984, 22.289], ["Ni", 1.341, 5.28, 23.094], ["Ni", 3.971, 2.04, 23.091], ["Ni", 1.418, 2.622, 23.437], ["Ni", 3.896, 5.869, 23.43], ["Si", 4.845, 3.923, 24.217], ["Si", 0.464, 0.673, 24.216]], "upper_crystal": {"fills_the_heights_above_A": 24.696, "vectors_A": [[-5.111, 0.0, 0.0], [0.0, -6.4961, 0.0], [0.0, -1.7221, 2.8673]], "atoms_A": [["Ni", 6.45, 5.303, 23.087], ["Ni", 3.973, 2.054, 23.087], ["Ni", 1.417, 2.638, 23.438], ["Ni", 3.894, 5.886, 23.438], ["Si", 5.575, 2.412, 21.351], ["Si", 4.848, 3.938, 24.218], ["Si", 2.292, 5.529, 25.174], ["Si", 3.02, 4.003, 22.307]]}}, "run_times": ["r²SCAN relaxation between two leads, in our DFT code (96 atoms): 15 s on one H200.", "r²SCAN relaxation of a bicrystal and its third vector, in our DFT code, 4 runs (80 to 160 atoms): 22 to 213 s each on 32 vCPUs (AMD EPYC, AMD EPYC 9755, Intel Xeon).", "r²SCAN relaxation between two leads, in our DFT code, 2 runs (96 to 192 atoms): 117 to 543 s each on 32 vCPUs (AMD EPYC 9755, Intel Xeon).", "r²SCAN transmission in our DFT code, 3 runs (140 to 280 atoms): 1,315 to 19,195 s each on 32 vCPUs (AMD EPYC, Intel Xeon).", "PBEsol transmission in our DFT code, 3 runs (140 to 280 atoms): 1,301 to 11,240 s each on 32 vCPUs (AMD EPYC 9755, Intel Xeon).", "LAK transmission in our DFT code, 2 runs (140 to 280 atoms): 3,903 to 17,907 s each on 32 vCPUs (AMD EPYC, AMD EPYC 9755).", "LAK transmission in our DFT code (140 atoms): 76 s on one H100."]}